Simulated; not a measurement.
{"formula": "TlNO2", "space_group": "P3_121", "property": "electric field gradients and quadrupole couplings", "method": {"name": "r²SCAN", "program": "dft", "known_error": "In our tests on 74 crystals, 83 quadrupole couplings of various elements lay typically 10% from the measured ones, and within 25% four times in five, though small ones can be far off."}, "notes": ["The gradients are for atoms at rest. Vzz is the tensor's principal value of largest size. A coupling is the size of eQVzz/h, for the isotope's tabulated quadrupole moment Q (Stone, IAEA, INDC(NDS)-0833, 2021).", "Spin–orbit coupling is left out, which can move the gradients at and beside Tl. In our tests it moved some heavy elements' by next to nothing, and Bi's in Bi₂Se₃ by over half.", "We haven't compared a gradient at Tl with measurement, so the known error doesn't cover it.", "The remaining notes are on the crystal's structure and ground state.", "The gap in r²SCAN is typically 20 to 30% too narrow, by our tests."], "structure": {"cell": {"a": 5.564, "c": 7.343}, "sites": [["Tl", "3a", 0.2953, 0, "1/3"], ["N", "3b", 0.3103, 0, "5/6"], ["O", "6c", 0.123, 0.4933, 0.0475]], "relaxed_in": "r²SCAN", "starting_structure": "a calculated one from the Materials Project"}, "values": {"sites": {"Tl": {"Vzz_1e21_V_per_m2": 1.62, "asymmetry": 0.79}, "N": {"Vzz_1e21_V_per_m2": -11.4, "asymmetry": 0.29, "Vzz_axis": "at right angles to c", "isotope": "14N", "quadrupole_coupling_size_MHz": 5.64, "highest_NQR_line_MHz": 4.64}, "O": {"Vzz_1e21_V_per_m2": -18.9, "asymmetry": 0.55, "isotope": "17O", "quadrupole_coupling_size_MHz": 11.7, "highest_NQR_line_MHz": 3.33}}}, "ground_state": {"method": "r²SCAN", "program": "dft", "energy_above_hull_meV_per_atom": 143, "magnetic_order": "none"}, "notes_on_the_results": {"notes": ["By Löwdin's projections, N's p orbital along the axis of Vzz holds 1.36 electrons, and the two across it 0.92 each on average. These counts move charge from anions to cations, so they compare only between sites with like neighbours, and to about 0.03 electron. In our tests such counts followed large changes of a gradient, but not always those of about 10%."]}, "run_times": {"this_property": ["r²SCAN single point with electric field gradients (12 atoms, 240 k-points): 11 s on 4 vCPUs (AMD EPYC).", "r²SCAN single point (12 atoms, 240 k-points): 15 s on 4 vCPUs (AMD EPYC).", "Together these used 1.7 vCPU-minutes."]}}